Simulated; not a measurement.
{"formula": "Ba2In", "space_group": "Pnma", "property": "dilute substitutional solute", "of": {"solute": "Ga"}, "method": {"name": "r²SCAN supercell, relaxed in a fixed cell and corrected for its strain", "program": "dft", "known_error": "In pure non-magnetic metals, plain r²SCAN missed 22 measured heats of solution by 0.13 eV on average and up to 0.5, 32 changes of volume by 0.6 Å³ and up to 3.8, with transition metals' the worst, and 18 bindings with a vacancy by 0.07 eV and up to 0.2, and all three heats at saturation were 0.3 to 0.7 eV too high; no compound was checked; no magnet was checked in this functional."}, "notes": ["One atom of Ga took the place of one of In or Ba in a ferromagnetic supercell of 48 atoms that repeats every 13.7 Å, and the atoms were relaxed in the fixed cell. Each of three unlike sites was calculated.", "An element's sites are numbered in the order in which the structure lists them."], "caution": "The crystal's structure or ground state is in some doubt; see the notes after the results.", "values": {"replaces": "In", "heat_of_solution_from_its_element_eV": -0.66, "chemical_potential_of_the_replaced_atom_for_that_heat_from_its_element_eV": -1.0, "heat_of_solution_at_saturation_eV": 0.16, "change_of_volume_Å3_per_solute_atom": -4.7}, "structure": {"cell": {"a": 8.243, "b": 5.926, "c": 10.975}, "sites": [["Ba", "4c", 0.0198, 0.25, 0.1899], ["Ba", "4c", 0.1729, 0.25, 0.5752], ["In", "4c", 0.2361, 0.25, 0.8955]], "relaxed_in": "r²SCAN", "starting_structure": "a calculated one from the Materials Project"}, "ground_state": {"method": "r²SCAN", "program": "dft", "energy_above_hull_meV_per_atom": 10, "magnetic_order": "ferromagnetic", "kind_of_order_is_decided_in_this_method": false}, "notes_on_the_results": {"notes": ["Its heat of solution on In is −0.66 eV, counted from α-Ga (space group Cmce), so dissolving it gives off heat. That is for the growth of the host that favours the solute most, with a chemical potential, counted from the element at 0 K, of −1.00 eV for In, in equilibrium with solid BaIn from the Materials Project and solid Ba₂₈In₁₁ (structure by analogy). The heat would be 0.36 eV on Ba2 and 0.39 eV on Ba1, in the growth that favours each. At saturation the heat on In is 0.16 eV, with chemical potentials, counted from the elements at 0 K, of −0.82 eV for Ga and −1.00 eV for In, in equilibrium with solid BaIn from the Materials Project, solid Ba₂₈In₁₁ (structure by analogy) and solid Ba₈Ga₇ from the Materials Project. That heat depends on how stable solid Ba₂₈In₁₁ really is, for which only a predicted structure was used. The higher the heat at saturation, the less dissolves.", "With the Ga on In, relaxing moves the nearest atoms: 9 Ba by between 0.35 Å inwards and 0.08 Å outwards. The Ga ends 0.20 Å off the site, and as nearest neighbours has 10 Ba at 3.45 to 4.45 Å. By the cell's stress and the host's bulk modulus, each atom of Ga would shrink the crystal by 4.7 Å³, or 10% of a mean atom's volume. The Ga has next to no moment. It changes the crystal's net moment by −1.75 μB. The supercell loses most of its net moment, so a lone defect's effect on the moment may be very different.", "On Ba1 the Ga would change the volume by −21.6 Å³, ends 0.71 Å off the site, and has 1 In at 2.93 Å and 1 Ba at 3.45 Å.", "With the Ga on Ba2, a check fails. One In lies 8.3 Å away, about as far as the supercell reaches, yet its bond to one Ba, which is 6.9 Å from the defect, goes from 4.23 to 4.64 Å. So the distortion may be that of the defect and its copies together, and a lone one's may differ. That bears only on a much dearer site's figure.", "No site between the atoms was calculated. Each cell was relaxed again after the Ga had been pushed 0.3 Å off its place, so that no symmetry could hold it. That gained no more than 0.02 eV. A lower form may still have been missed. Zero-point motion and the entropy of vibrations are left out.", "The remaining notes are on the crystal's structure and ground state.", "Learned potentials relaxed some other structures of this formula and put them higher, and DFT didn't calculate them, so one may still be lower.", "The magnetic order is undecided, since the lowest states are too close to rank with confidence. DFT often gives a metal weak moments that the real one lacks, so this one's may not be real."]}, "run_times": {"this_property": ["Choice of a supercell: 2 s on 16 vCPUs (Intel Xeon).", "r²SCAN single point, 12 runs: from 66 s (12 atoms, 288 k-points, spin-polarised) to 43 min (48 atoms, 72 k-points, spin-polarised) on 16 vCPUs, summing to 1.9 h.", "r²SCAN relaxation in a fixed cell, 12 runs (48 atoms, 2×2×2 k-mesh, spin-polarised): from 3.0 min to 18 min (both of those: 6 steps) on 16 vCPUs, summing to 95 min.", "Together these used 55 vCPU-hours.", "Its runs, timed or not, include those on the perfect crystal, but not any shared ones behind its elements' energies and its competing phases."]}}